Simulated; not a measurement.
{"title": "On α-cristobalite SiO₂(101) with 4.9 F per nm², SnCl₄ hands one Cl to one Si atom, and leaves with one of the surface's halogen atoms", "sort": "barrier of a ligand exchange", "process": "A model of a step in thermal atomic layer etching. Materials and reagents are varied systematically, so this pair needn't be a known or workable etch.", "equation": "F* + SnCl₄ → Cl* + SnFCl₃", "notation": "A star marks what is bound to the surface. Each gas is the one written molecule, though some would condense or form dimers, as those of Al and Ga do strongly.", "surface": "α-cristobalite SiO₂(101) with 4.9 F per nm². The reacting atom is one of the top Si atoms, chosen for its bonds to F. It starts with 3 O and 1 F as neighbours, of which 1 F is terminal. Only paths that hand the ligand to that atom were searched.", "series": [{"series": "On fluorides and fluorinated surfaces, SnCl₄ hands one Cl to a metal atom, and leaves with one of the surface's halogen atoms", "what_changes": "the surface", "here": "α-cristobalite SiO₂(101) with 4.9 F per nm²"}, {"series": "On α-cristobalite SiO₂(101) with 4.9 F per nm², a reagent hands one Cl to one Si atom, and leaves with one of the surface's halogen atoms", "what_changes": "the reagent", "here": "SnCl₄"}, {"series": "On α-cristobalite SiO₂(101) with 4.9 F per nm², MCl₄ hands one Cl to one Si atom, and leaves with one of the surface's halogen atoms", "what_changes": "the central atom M", "here": "Sn"}], "method": {"slab": "The slab was cut from the bulk crystal, with two sheets of tetrahedra. Its lowest layers are held at the bulk's places, and their cut bonds are capped with H. Its top was annealed with the learned potential PET-MAD-S 1.6, and r²SCAN+rVV10 then chose among several forms. For this record DFT relaxed all but the 40 held atoms of the slab's 104 (Si₃₂H₈O₅₆F₈), in a periodic cell of 12.86 by 12.86 Å at 99° (1.63 nm²) that is 25 Å high.", "dft": "Plane-wave PAW DFT, with a cutoff of 570 eV (around which the plane waves fade out), the Γ point alone, Gaussian smearing of 0.02 eV and a dipole correction. Each gas is one molecule in a box, at the same cutoff. Structures were converged on r²SCAN+rVV10's own forces, to 0.03 eV/Å unless a doubt says otherwise, by our optimiser, in which a learned potential only chooses the next point. Each energy is then a single point with a search for lower electronic states, magnetic ones included. The values in HSE06-D3(BJ), rev-vdW-DF2, RPBE and ωB97M-V are such single points on r²SCAN+rVV10's structures, and not those methods' own minima or saddles. RPBE has no dispersion term, so can put a state that dispersion binds, as it does a large adsorbed molecule, far too high.", "search": "Paths were searched with the potential PET-MAD (PET-MAD-S 1.6, learned from r²SCAN without spin), with D3(BJ) added. From 4 choices of reacting atoms it relaxed 224 poses with the bonds half made, tried to climb from 32 of them to saddles, and drove the bonds from 20 other starts, and found 43 paths, repeats included. 2 of the lowest paths were then tried in DFT. The record gives one that runs downhill from the gas if there is one, and otherwise the lowest, preferring those without side reactions. Each saddle has a negative curvature in DFT, and was followed down on both sides. A lower path, or another reaction altogether, may exist. Any barrier between the gas and the path's start wasn't searched for in DFT. Where a path's products lie above its saddle, it was ranked mostly by their energy in the potential. The potential also searched for deeper bound states, from about 30 starts in which the ligand had already passed. By the potential, none was deep enough for its rise to the products to exceed the path's largest.", "clusters": "A value “on a cluster” is the slab's in ωB97M-V, plus the named method's less ωB97M-V's on H3Cl4FO3SiSn, which is cut from each structure around the reacting atoms, with H on its 3 cut bonds. A gas is its own cluster. Those runs are the DFT code's, all-electron and scalar-relativistic, with the functionals in x2c-TZVPPall with added diffuse functions, and with no counterpoise correction. CCSD(T) is on restricted Hartree–Fock orbitals, with a frozen core and frozen natural orbitals, in x2c-TZVPPall, and MP2 adds the step to x2c-QZVPPall with diffuse functions, without extrapolating. Whatever the cluster leaves out, such as most of a molecule's binding by dispersion, stays the hybrid's. As a test of the cut, the change from r²SCAN+rVV10 to ωB97M-V in the barrier differs by 0.02 eV between cluster and slab, or 2% of that value.", "zero_point_terms": "They are harmonic, from the vibrations of 10 atoms at and around the reacting bonds, with all the others held.", "warnings": "The optimiser's points go through the program's interface for dynamics, which can warn of a trajectory's energy whenever the search jumps to an unrelated structure. A real change of electronic state at a given structure shows against its single point, and is then listed as a doubt."}, "known_errors": ["This sort missed our check against the temperatures at which chlorosilanes begin to exchange Cl for F on fluoride powders, which tests only an order. Over 14 cases, the path's highest point over the free reagent in r²SCAN+rVV10 put 16 of 22 like pairs (73%) in the measured order, where the mark was 75% and chance gives 50%. No other reagent or sort of surface was tested. Si(CH₃)₄, which doesn't react, lay above SiCl₄ on 5 of the 5 fluorides that have both values, where the mark was 5 of 6. No single step's measured barrier was found.", "A search with twice the effort and another seed led DFT to a highest saddle or a product over 0.1 eV lower in 8 of 28 repeated cases (by up to 1.19 eV), and to another sort of outcome in 3. On bare oxides alone, it found a lower one in 4 of 7. A finer k-mesh changed 14 cases' energies by 0.003 eV on average (0.4% of their mean size), and by at most 0.01.", "Molecules and crystals passed our check of the changes between like cases, against measured or tabulated enthalpies, which include the vibrations that these energies lack. r²SCAN+rVV10's mean errors, with their shares of the enthalpies' mean size, were 0.17 eV (5%) for 19 sublimations of halides, 0.10 eV (9%) for 13 gaseous dimers and adducts, 0.31 eV (33%) for 9 gas reactions that each exchange two to four F for Cl (half of it from InF₃ alone) and 0.33 eV (35%) for 4 reactions that form gaseous acetylacetonates. In the first two groups its values mostly lie above the enthalpies. On r²SCAN+rVV10's structures the four shares were 4, 8, 50 and 52% in HSE06-D3(BJ); 11, 10, 39 and 46% in rev-vdW-DF2; 43, 42, 41 and 53% in RPBE; 4, 5, 35 and 24% in ωB97M-V.", "Energies are electronic ones, extrapolated to no smearing, with no zero-point, thermal or entropy terms and no spin–orbit coupling. They hold for this slab and coverage, and the slab's size wasn't varied for this case."], "reacting_bonds": {"site_and_mechanism": "Sn goes to a terminal F of the same Si atom", "bonds_to_form": ["Cl107–Si82", "Sn105–F102"], "bonds_to_break": ["Sn105–Cl107"], "bonds_free_to_break_or_stay": ["F102–Si82"]}, "outcome": "One saddle was found on the path.", "values": [{"quantity": "barrier", "definition": "The energy of the saddle less that of the adsorbed complex. The path itself starts 0.03 eV above the latter, and no barrier between those two was calculated.", "eV": {"r²SCAN+rVV10": 1.49, "CCSD(T) on a cluster": 1.74, "HSE06-D3(BJ)": 1.63, "rev-vdW-DF2": 1.54, "RPBE": 2.02, "ωB97M-V": 1.57}, "agreement": "The slab's 4 methods with dispersion span 0.14 eV, or 9% of r²SCAN+rVV10's value.", "zero_point_term_to_add_eV": {"r²SCAN+rVV10": -0.01}}, {"quantity": "saddle's energy from the gas", "definition": "The energy of the saddle less that of the reactants apart. It's negative where the saddle lies below the gas's level.", "eV": {"r²SCAN+rVV10": 1.11, "CCSD(T) on a cluster": 1.37, "HSE06-D3(BJ)": 1.18, "rev-vdW-DF2": 1.24, "RPBE": 2.26, "ωB97M-V": 1.17}, "agreement": "The slab's 4 methods with dispersion agree on the sign, and span 0.13 eV, or 12% of r²SCAN+rVV10's value. RPBE, without dispersion, has the same sign as r²SCAN+rVV10.", "zero_point_term_to_add_eV": {"r²SCAN+rVV10": 0.0}}, {"quantity": "reverse barrier", "definition": "The energy of the saddle less that of the path's end.", "eV": {"r²SCAN+rVV10": 0.71, "CCSD(T) on a cluster": 0.9, "HSE06-D3(BJ)": 0.81, "rev-vdW-DF2": 0.75, "RPBE": 1.16, "ωB97M-V": 0.77}, "agreement": "The slab's 4 methods with dispersion span 0.10 eV, or 14% of r²SCAN+rVV10's value.", "zero_point_term_to_add_eV": {"r²SCAN+rVV10": 0.0}}, {"quantity": "largest rise", "definition": "Each method's own largest rise from one state to a later one, between the reactants and the products, among the states that it calculated. In r²SCAN+rVV10 it's from the adsorbed complex to the saddle.", "eV": {"r²SCAN+rVV10": 1.49, "CCSD(T) on a cluster": 1.74, "HSE06-D3(BJ)": 1.63, "rev-vdW-DF2": 1.54, "RPBE": 2.26, "ωB97M-V": 1.57}, "agreement": "The slab's 4 methods with dispersion span 0.14 eV, or 9% of r²SCAN+rVV10's value.", "zero_point_term_to_add_eV": {"r²SCAN+rVV10": -0.01}}, {"quantity": "adsorption energy", "definition": "The energy of the adsorbed complex less that of the reactants apart. It's negative where the gas binds, before it reacts. Only places near the reacting sites were searched.", "eV": {"r²SCAN+rVV10": -0.39, "CCSD(T) on a cluster": -0.37, "HSE06-D3(BJ)": -0.45, "rev-vdW-DF2": -0.3, "RPBE": 0.24, "ωB97M-V": -0.4}, "agreement": "The slab's 4 methods with dispersion agree on the sign, and span 0.15 eV, or 38% of r²SCAN+rVV10's value. RPBE, without dispersion, has the opposite sign to r²SCAN+rVV10.", "zero_point_term_to_add_eV": {"r²SCAN+rVV10": 0.01}}, {"quantity": "reaction energy", "definition": "The energy of the products apart less that of the reactants apart. It's negative where the step releases energy. The surface after was relaxed from this path's end, and may not be in its lowest form.", "eV": {"r²SCAN+rVV10": 0.86, "CCSD(T) on a cluster": 0.92, "HSE06-D3(BJ)": 0.85, "rev-vdW-DF2": 0.81, "RPBE": 0.82, "ωB97M-V": 0.86}, "agreement": "The slab's 4 methods with dispersion agree on the sign, and span 0.05 eV, or 6% of r²SCAN+rVV10's value. RPBE, without dispersion, has the same sign as r²SCAN+rVV10.", "zero_point_term_to_add_eV": {"r²SCAN+rVV10": -0.02}}, {"quantity": "reaction energy before anything leaves", "definition": "The energy of the path's end less that of the reactants apart.", "eV": {"r²SCAN+rVV10": 0.39, "CCSD(T) on a cluster": 0.47, "HSE06-D3(BJ)": 0.37, "rev-vdW-DF2": 0.48, "RPBE": 1.11, "ωB97M-V": 0.4}, "agreement": "The slab's 4 methods with dispersion agree on the sign, and span 0.11 eV, or 28% of r²SCAN+rVV10's value. RPBE, without dispersion, has the same sign as r²SCAN+rVV10.", "zero_point_term_to_add_eV": {"r²SCAN+rVV10": 0.0}}, {"quantity": "desorption energy of what leaves", "definition": "The energy of the products apart less that of the path's end. It includes the surface's relaxation afterwards, and no barrier to it was searched for.", "eV": {"r²SCAN+rVV10": 0.47, "CCSD(T) on a cluster": 0.46, "HSE06-D3(BJ)": 0.48, "rev-vdW-DF2": 0.33, "RPBE": -0.28, "ωB97M-V": 0.46}, "agreement": "The slab's 4 methods with dispersion agree on the sign, and span 0.15 eV, or 32% of r²SCAN+rVV10's value. RPBE, without dispersion, has the opposite sign to r²SCAN+rVV10.", "zero_point_term_to_add_eV": {"r²SCAN+rVV10": -0.01}}], "rate_constants": {"about": "log₁₀ of rates in s⁻¹ over one saddle at one site, by harmonic transition-state theory. Each takes its method's energies, and r²SCAN+rVV10's quantum vibrations of the atoms that the zero-point terms cover, with those under 50 cm⁻¹ raised to that. The spread is that of the methods with dispersion. It isn't the whole error, since tunnelling, other paths, anharmonic motion and the other atoms' entropy are left out. None is given where a barrier is too low for the theory, or from a molecule that the method binds by under 3kT. They haven't been checked against measurements, and aren't rates of growth or etching.", "tables": [{"of": "From the gas over the saddle. It's for a free site and an ideal gas at 1 Torr, and holds while adsorbed molecules mostly desorb again. None is given where they would mostly fill the site.", "rates": [{"celsius": 150, "log10_per_second": {"r²SCAN+rVV10": -13.6, "CCSD(T) on a cluster": -16.7, "HSE06-D3(BJ)": -14.5, "rev-vdW-DF2": -15.1, "RPBE": -27.4, "ωB97M-V": -14.4}, "spread_in_decades": 3.1}, {"celsius": 250, "log10_per_second": {"r²SCAN+rVV10": -11.0, "CCSD(T) on a cluster": -13.5, "HSE06-D3(BJ)": -11.7, "rev-vdW-DF2": -12.2, "RPBE": -22.1, "ωB97M-V": -11.6}, "spread_in_decades": 2.5}, {"celsius": 350, "log10_per_second": {"r²SCAN+rVV10": -9.1, "CCSD(T) on a cluster": -11.2, "HSE06-D3(BJ)": -9.7, "rev-vdW-DF2": -10.2, "RPBE": -18.4, "ωB97M-V": -9.6}, "spread_in_decades": 2.1}]}, {"of": "From the adsorbed complex over the saddle. The molecule can desorb instead, so this doesn't rank gases by how readily they react.", "rates": [{"celsius": 150, "log10_per_second": {"r²SCAN+rVV10": -6.2, "CCSD(T) on a cluster": -9.1, "HSE06-D3(BJ)": -7.8, "rev-vdW-DF2": -6.7, "RPBE": null, "ωB97M-V": -7.1}, "spread_in_decades": 2.9}, {"celsius": 250, "log10_per_second": {"r²SCAN+rVV10": -2.8, "CCSD(T) on a cluster": -5.2, "HSE06-D3(BJ)": -4.2, "rev-vdW-DF2": -3.3, "RPBE": null, "ωB97M-V": -3.6}, "spread_in_decades": 2.4}, {"celsius": 350, "log10_per_second": {"r²SCAN+rVV10": -0.6, "CCSD(T) on a cluster": -2.5, "HSE06-D3(BJ)": -1.7, "rev-vdW-DF2": -0.9, "RPBE": null, "ωB97M-V": -1.2}, "spread_in_decades": 1.9}]}, {"of": "Backwards from the path's end over the saddle. The molecule can desorb instead, so this doesn't rank gases by how readily they react.", "rates": [{"celsius": 150, "log10_per_second": {"r²SCAN+rVV10": 2.7, "CCSD(T) on a cluster": 0.5, "HSE06-D3(BJ)": 1.5, "rev-vdW-DF2": 2.2, "RPBE": null, "ωB97M-V": 2.0}, "spread_in_decades": 2.2}, {"celsius": 250, "log10_per_second": {"r²SCAN+rVV10": 4.3, "CCSD(T) on a cluster": 2.5, "HSE06-D3(BJ)": 3.3, "rev-vdW-DF2": 3.9, "RPBE": null, "ωB97M-V": 3.7}, "spread_in_decades": 1.8}, {"celsius": 350, "log10_per_second": {"r²SCAN+rVV10": 5.4, "CCSD(T) on a cluster": 3.9, "HSE06-D3(BJ)": 4.6, "rev-vdW-DF2": 5.1, "RPBE": null, "ωB97M-V": 4.9}, "spread_in_decades": 1.5}]}]}, "states": {"about": "All of these are r²SCAN+rVV10's, unless a key names another method. An atom's number is its place in the cell, and a bonded neighbour is any atom within about 1.3 times the sum of the covalent radii, which at a saddle can be a mere contact. Energies count from the surface before the step, with any arriving gas far away. An imaginary wavenumber is from DFT's curvature along a direction that the optimiser's model gave, so its size is a lower limit. A slab's gap and edges are those of the whole thin slab at its k-points, surface states and underside included, so they aren't the material's own. Where a molecule has no bound empty level, its LUMO is a state of its box. The dipole is the whole cell's, and is positive where its positive end is on top.", "in_order": [{"state": "the surface before the step", "is": "a minimum", "lengths_Å": {"F102–Si82": 1.57}, "bonded_neighbours_Å": {"Si82": "F102 1.57, O86 1.61, O80 1.61, O58 1.62", "F102": "Si82 1.57"}, "bader_charges_e": {"Si82": 3.37, "F102": -0.86}, "gap_eV": {"r²SCAN+rVV10": 7.07, "HSE06-D3(BJ)": 8.23}, "band_edges_from_the_vacuum_eV": {"r²SCAN+rVV10": {"highest_filled": -9.39, "lowest_empty": -2.32}, "HSE06-D3(BJ)": {"highest_filled": -10.29, "lowest_empty": -2.06}}, "dipole_e_Å": -1.07}, {"state": "the arriving gas", "is": "a molecule of SnCl₄", "lengths_Å": {"Sn105–Cl107": 2.29}, "bonded_neighbours_Å": {"Sn105": "Cl106 2.29, Cl107 2.29, Cl108 2.30, Cl109 2.30", "Cl107": "Sn105 2.29"}, "bader_charges_e": {"Sn105": 2.08, "Cl107": -0.52}, "homo_lumo_gap_eV": {"r²SCAN+rVV10": 4.75, "HSE06-D3(BJ)": 5.72}}, {"state": "the adsorbed complex", "is": "a minimum off the path, the lowest that was found with the gas whole, which may lie at another site", "energy_eV": -0.39, "lengths_Å": {"Sn105–Cl107": 2.31, "Cl107–Si82": 3.64, "Sn105–F102": 3.59}, "bonded_neighbours_Å": {"Si82": "F102 1.57, O86 1.60, O80 1.61, O58 1.61", "F102": "Si82 1.57", "Sn105": "Cl108 2.29, Cl109 2.29, Cl106 2.30, Cl107 2.31", "Cl107": "Sn105 2.31"}, "bader_charges_e": {"Si82": 3.37, "F102": -0.86, "Sn105": 2.08, "Cl107": -0.52, "sum over the atoms from the gas": 0.02}, "gap_eV": {"r²SCAN+rVV10": 4.67, "HSE06-D3(BJ)": 5.66}, "dipole_e_Å": -1.0}, {"state": "the path's start", "is": "a minimum", "energy_eV": -0.36, "lengths_Å": {"Cl107–Si82": 4.12, "Sn105–F102": 3.26, "Sn105–Cl107": 2.31, "F102–Si82": 1.57}}, {"state": "the saddle", "is": "a saddle", "energy_eV": 1.11, "lengths_Å": {"Cl107–Si82": 2.23, "Sn105–F102": 2.12, "Sn105–Cl107": 2.55, "F102–Si82": 1.9}, "angles_deg": {"Sn105–Cl107–Si82": 95, "F102–Si82–Cl107": 77, "Cl107–Sn105–F102": 66, "Si82–F102–Sn105": 122}, "imaginary_wavenumber_per_cm": 41, "bonded_neighbours_Å": {"Si82": "O58 1.62, O80 1.63, O86 1.64, F102 1.90, Cl107 2.23", "F102": "Si82 1.90, Sn105 2.12", "Sn105": "F102 2.12, Cl106 2.29, Cl109 2.30, Cl108 2.31, Cl107 2.55", "Cl107": "Si82 2.23, Sn105 2.55"}, "bader_charges_e": {"Si82": 3.31, "F102": -0.82, "Sn105": 2.19, "Cl107": -0.65}, "gap_eV": {"r²SCAN+rVV10": 4.03, "HSE06-D3(BJ)": 5.01}, "dipole_e_Å": -0.84}, {"state": "the path's end", "is": "a minimum", "energy_eV": 0.39, "lengths_Å": {"Cl107–Si82": 2.01, "Sn105–F102": 1.9, "Sn105–Cl107": 4.6, "F102–Si82": 4.94}, "bonded_neighbours_Å": {"Si82": "O86 1.61, O80 1.61, O58 1.62, Cl107 2.01", "F102": "Sn105 1.90", "Sn105": "F102 1.90, Cl108 2.28, Cl106 2.29, Cl109 2.29", "Cl107": "Si82 2.01"}, "bader_charges_e": {"Si82": 3.3, "F102": -0.71, "Sn105": 2.24, "Cl107": -0.77}, "gap_eV": {"r²SCAN+rVV10": 4.81, "HSE06-D3(BJ)": 5.82}, "dipole_e_Å": -0.81}, {"state": "the surface after the step", "is": "a minimum", "lengths_Å": {"Cl107–Si82": 2.01}, "bonded_neighbours_Å": {"Si82": "O86 1.61, O80 1.61, O58 1.62, Cl107 2.01", "Cl107": "Si82 2.01"}, "bader_charges_e": {"Si82": 3.3, "Cl107": -0.77}, "gap_eV": {"r²SCAN+rVV10": 6.83, "HSE06-D3(BJ)": 7.82}, "band_edges_from_the_vacuum_eV": {"r²SCAN+rVV10": {"highest_filled": -9.06, "lowest_empty": -2.23}, "HSE06-D3(BJ)": {"highest_filled": -9.79, "lowest_empty": -1.97}}, "dipole_e_Å": -0.99}, {"state": "the leaving gas", "is": "a molecule of SnCl₃F", "lengths_Å": {"Sn105–F102": 1.9}, "bonded_neighbours_Å": {"F102": "Sn105 1.90", "Sn105": "F102 1.90, Cl109 2.29, Cl108 2.29, Cl106 2.29"}, "bader_charges_e": {"F102": -0.69, "Sn105": 2.24}, "homo_lumo_gap_eV": {"r²SCAN+rVV10": 4.89, "HSE06-D3(BJ)": 5.87}}]}, "structures": {"about": "Positions in Å of the reacting groups and the atoms that hold them, with the vacuum along +z. The minima and saddles are r²SCAN+rVV10's. The slab is periodic in its plane, so two bonded atoms may be printed a cell apart.", "the path's start": "O58 3.66 1.55 11.70; O80 2.16 3.56 12.40; Si82 3.49 2.74 12.77; O86 4.77 3.71 12.82; F102 3.33 2.12 14.21; Sn105 5.29 2.25 16.82; Cl106 3.95 4.11 16.66; Cl107 6.85 2.30 15.12; Cl108 6.41 2.35 18.81; Cl109 4.11 0.29 16.73", "the saddle": "O58 3.71 1.49 11.78; O80 2.20 3.58 12.44; Si82 3.44 2.62 12.90; O86 4.71 3.66 12.78; F102 2.15 1.45 13.67; Sn105 2.15 0.98 15.74; Cl106 0.96 2.79 16.45; Cl107 4.20 2.28 14.97; Cl108 3.50 0.09 17.40; Cl109 0.78 -0.83 15.37", "the path's end": "O58 3.67 1.59 11.69; O80 2.17 3.60 12.38; Si82 3.48 2.75 12.80; O86 4.76 3.72 12.84; F102 0.87 -0.94 14.80; Sn105 1.52 -2.03 16.22; Cl106 -0.17 -2.09 17.75; Cl107 3.21 1.94 14.63; Cl108 3.40 -1.06 17.09; Cl109 1.89 -4.11 15.34"}, "run_times": ["search for a molecule's low forms with the learned potential OrbMol-v2, 2 runs (5 atoms): 13 to 14 s each on 8 vCPUs (AMD EPYC).", "search for the step's paths with the learned potential PET-MAD and D3(BJ) (109 atoms): 1,740 s on 16 vCPUs (AMD EPYC).", "r²SCAN+rVV10 relaxation, with the learned potential PET-MAD choosing the steps, 7 runs (104 to 109 atoms): 36 to 236 s each on 16 vCPUs (AMD EPYC, Intel Xeon).", "r²SCAN+rVV10 single point, with a search for lower electronic states, 10 runs (104 to 109 atoms): 45 to 154 s each on 16 vCPUs (AMD EPYC, Intel Xeon).", "r²SCAN+rVV10 relaxation of a molecule in the DFT code, with the learned potential PET-MAD choosing the steps, 3 runs (5 atoms): 15 to 30 s each on 8 vCPUs (AMD EPYC).", "r²SCAN+rVV10 single point of a molecule in the DFT code, with a search for lower electronic states, 5 runs (5 atoms): 20 to 41 s each on 8 vCPUs (AMD EPYC).", "r²SCAN+rVV10 search for saddles and their ends in the DFT code, with the learned potential PET-MAD choosing the steps (109 atoms): 616 s on 16 vCPUs (AMD EPYC).", "rev-vdW-DF2 single point of a molecule in the DFT code, with a search for lower electronic states, 4 runs (5 atoms): 17 to 21 s each on 8 vCPUs (AMD EPYC).", "RPBE single point of a molecule in the DFT code, with a search for lower electronic states, 4 runs (5 atoms): 8 to 12 s each on 8 vCPUs (AMD EPYC).", "HSE06-D3(BJ) single point of a molecule in the DFT code, with a search for lower electronic states, 2 runs (5 atoms): 20 to 24 s each on 8 vCPUs (AMD EPYC).", "ωB97M-V single point of a molecule in the DFT code, with a search for lower electronic states, 2 runs (5 atoms): 51 to 54 s each on 8 vCPUs (AMD EPYC).", "rev-vdW-DF2 single point, with a search for lower electronic states, 3 runs (104 atoms): 32 to 58 s each on 16 vCPUs (AMD EPYC).", "RPBE single point, with a search for lower electronic states, 3 runs (104 atoms): 19 to 37 s each on 16 vCPUs (AMD EPYC).", "HSE06-D3(BJ) single point, with a search for lower electronic states, 2 runs (104 atoms): 16 to 18 s each on one H200.", "ωB97M-V single point, with a search for lower electronic states, 2 runs (104 atoms): 29 to 30 s each on one H200.", "rev-vdW-DF2 single points on 4 structures in the DFT code, with a search for lower electronic states (109 atoms): 251 s on 16 vCPUs (Intel Xeon).", "RPBE single points on 4 structures in the DFT code, with a search for lower electronic states (109 atoms): 133 s on 16 vCPUs (AMD EPYC).", "HSE06-D3(BJ) single points on 4 structures in the DFT code, with a search for lower electronic states (109 atoms): 1,591 s on 16 vCPUs (Intel Xeon).", "ωB97M-V single points on 4 structures in the DFT code, with a search for lower electronic states (109 atoms): 5,124 s on 16 vCPUs (Intel Xeon).", "r²SCAN+rVV10 force constants by finite differences in the DFT code, 5 runs (104 to 109 atoms): 197 to 1,568 s each on 16 vCPUs (AMD EPYC, Intel Xeon).", "r²SCAN+rVV10 force constants by finite differences in the DFT code, 2 runs (5 atoms): 98 to 102 s each on 8 vCPUs (AMD EPYC).", "search for bound states with the learned potential PET-MAD and D3(BJ) (109 atoms): 147 s on 16 vCPUs (Intel Xeon).", "HSE06-D3(BJ) single point, with a search for lower electronic states (104 atoms): 127 s on 16 vCPUs (AMD EPYC).", "ωB97M-V single point, with a search for lower electronic states (104 atoms): 360 s on 16 vCPUs (AMD EPYC).", "search for low forms with the learned potential PET-MAD and D3(BJ) (104 atoms): 664 s on 16 vCPUs (AMD EPYC).", "r²SCAN+rVV10 relaxation of a molecule in the DFT code, with the learned potential OrbMol-v2 choosing the steps, 2 runs (5 atoms): 16 to 20 s each on 16 vCPUs (AMD EPYC).", "HSE06-D3(BJ) single point of a molecule in the DFT code, with a search for lower electronic states, 2 runs (5 atoms): 8 to 11 s each on one H200.", "ωB97M-V single point of a molecule in the DFT code, with a search for lower electronic states, 2 runs (5 atoms): 11 to 16 s each on one H200.", "single points of a molecule or a capped cluster in HSE06-D3(BJ), ωB97M-V, r²SCAN+rVV10, in a triple-zeta basis, in the DFT code, 7 runs (5 to 13 atoms): 5 to 22 s each on 8 vCPUs (AMD EPYC, AMD EPYC 9755).", "CCSD(T) of a molecule or a capped cluster in a triple-zeta basis, with MP2 in a quadruple-zeta one, in the DFT code, 2 runs (8 atoms): 16 to 28 s each on 8 vCPUs (AMD EPYC, AMD EPYC 9755).", "CCSD(T) of a molecule or a capped cluster in a triple-zeta basis, with MP2 in a quadruple-zeta one, in the DFT code, 2 runs (5 atoms): 13 s each on 16 vCPUs (AMD EPYC).", "CCSD(T) of a molecule or a capped cluster in a triple-zeta basis, with MP2 in a quadruple-zeta one, in the DFT code, 3 runs (13 atoms): 44 to 59 s each on 32 vCPUs (AMD EPYC, Intel Xeon)."]}